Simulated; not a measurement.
{"formula": "CsK2AsS4", "space_group": "I-42m", "property": "spin–orbit splittings at the band edges", "method": {"name": "r²SCAN with spin–orbit coupling", "program": "dft", "known_error": "In our tests on 11 semiconductors with no atom heavier than tellurium, r²SCAN's split-off energies were typically 5% under the measured ones (in Carrier and Wei, arXiv:cond-mat/0403409), while its gaps are usually too narrow, and its spin splittings have had only one test against measurement (Sakano et al., arXiv:1205.3005)."}, "notes": ["The bands, and so the gap, were made self-consistent with spin–orbit coupling, with no atom moved.", "Coordinates of k are in the reciprocal axes of the conventional cell.", "The remaining notes are on the crystal's structure and ground state.", "The gap in r²SCAN+rVV10 is typically 20 to 30% too narrow, by our tests."], "values": {"r²SCAN_gap_without_the_coupling_eV": 2.49, "r²SCAN_gap_with_the_coupling_eV": 2.47, "valence_top_at": "zone-boundary point k = (0, 0, 1)", "conduction_bottom_at": "zone-boundary point k = (0, 0, 1)", "valence_spin_splitting_meV": 0, "valence_spin_splitting_coefficient_α_eV_Å": "under 0.05", "conduction_spin_splitting_meV": 0, "conduction_spin_splitting_coefficient_α_eV_Å": "under 0.05"}, "structure": {"cell": {"a": 7.789, "c": 8.631}, "sites": [["Cs", "2a", 0, 0, 0], ["K", "4d", 0, 0.5, 0.25], ["As", "2b", 0, 0, 0.5], ["S", "8i", 0.1648, 0.1648, 0.3616]], "relaxed_in": "r²SCAN+rVV10", "starting_structure": "a calculated one from the Alexandria database"}, "ground_state": {"method": "r²SCAN+rVV10", "program": "dft", "energy_above_hull_meV_per_atom": 69, "magnetic_order": "none"}, "notes_on_the_results": {"notes": ["Without the coupling, the valence edge at the zone-boundary point k = (0, 0, 1) has three levels within 104 meV. With it, the second pair of levels there lies 22 meV lower than the first, and the third 121 meV lower. The closest fit to one threefold level has a split-off energy of 39 meV. That doesn't count as a value, since unrelated levels can fit so small an energy by chance.", "Without the coupling, the conduction edge isn't a threefold level that lies clear of the other bands, so it gets no split-off energy.", "Spins at the valence edge: the band's two branches lie within 1 meV of each other. Near the zone-boundary point k = (0, 0, 1) they have no splitting that is linear in k, or one with a coefficient under 0.05 eV Å. The fit gives about 0.011, which is too small to be resolved here.", "Spins at the conduction edge: the band's two branches lie within 1 meV of each other. Near the zone-boundary point k = (0, 0, 1) they have no splitting that is linear in k, or one with a coefficient under 0.05 eV Å. The fit gives about 0.006, which is too small to be resolved here."]}, "run_times": {"this_property": ["r²SCAN single point, 2 runs (8 atoms): 7 s (32 k-points) and 19 s (192 k-points) on 4 vCPUs (Intel Xeon).", "r²SCAN single point with band energies, 2 runs (8 atoms, 32 k-points): 11 s (bands at 3 k-points) and 30 s (bands at 37 k-points) on 4 vCPUs (Intel Xeon).", "r²SCAN+SOC single point with band energies (8 atoms, 32 k-points, with a search for the band edges over many further k-points): 21 s on 16 vCPUs (Intel Xeon).", "Together these used 10 vCPU-minutes."]}}